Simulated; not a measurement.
{"formula": "Ti3O5(SeO3)", "space_group": "P1", "property": "Seebeck coefficient against doping and temperature", "of": {"carriers": "holes"}, "method": {"name": "Boltzmann equation at a constant relaxation time, on r²SCAN's bands with spin–orbit coupling", "program": "The DFT code and BoltzTraP2 26.3.1", "known_error": "In our only tests with gaps over 1 eV in r²SCAN, on three oxides and TiCoSb, whose gaps reach 2.2 eV, it fell short of all 14 measured coefficients, typically by a third."}, "notes": ["BoltzTraP2 interpolated the bands from 274 k-points that symmetry leaves distinct, and misses further points near the edges by about 1 meV.", "Each mass is that of one parabolic band with as many holes and the same conductivity or Seebeck coefficient.", "The values without an axis are for grains of all orientations side by side. In so low a symmetry the axes are the conductivity's principal ones, which are found anew at each doping and temperature.", "While one sign of carrier conducts, the coefficient depends on how the relaxation time changes with energy, and not on its length. The second set of values has scattering in proportion to the density of states, which in doped crystals missed measurements by more, nearly always falling short, and sometimes had the wrong sign.", "Doping only moves the Fermi level in the static crystal's bands, which is crude at 10²¹ per cm³. Phonon drag and polarons are left out, and whether the crystal can be so doped or so heated isn't calculated.", "The remaining notes are on the crystal's structure and ground state.", "The gap in r²SCAN is typically 20 to 30% too narrow, by our tests."], "caution": "Some of these results are doubtful; see the notes after them.", "structure": {"cell": {"a": 5.055, "b": 5.346, "c": 6.257, "alpha": 87.01, "beta": 80.25, "gamma": 69.23}, "sites": [["Ti", "1a", 0, 0, 0], ["Ti", "1a", 0.2084, 0.9429, 0.5255], ["Ti", "1a", 0.452, 0.3411, 0.7239], ["Se", "1a", 0.8209, 0.532, 0.2254], ["O", "1a", 0.0969, 0.9115, 0.2733], ["O", "1a", 0.2359, 0.7142, 0.7924], ["O", "1a", 0.2536, 0.195, 0.9214], ["O", "1a", 0.3489, 0.2095, 0.4984], ["O", "1a", 0.5695, 0.6207, 0.4602], ["O", "1a", 0.687, 0.3396, 0.0953], ["O", "1a", 0.7236, 0.8082, 0.0728], ["O", "1a", 0.8413, 0.1276, 0.7046]], "relaxed_in": "r²SCAN", "starting_structure": "a calculated one from the Alexandria database"}, "values": {"net_doping_per_cm3": [1e+18, 1e+19, 1e+20, 1e+21], "seebeck_coefficient_microvolt_per_K": {"300 K": [697, 499, 304, 123], "600 K": [764, 565, 367, 170], "900 K": [794, 596, 397, 198]}, "seebeck_coefficient_with_scattering_by_density_of_states_microvolt_per_K": {"300 K": [623, 426, 237, 91], "600 K": [724, 525, 329, 141], "900 K": [764, 566, 368, 172]}, "seebeck_coefficient_by_axis_microvolt_per_K": {"best conducting": {"300 K": [704, 506, 310, 125], "600 K": [765, 566, 368, 170], "900 K": [792, 593, 395, 195]}, "second": {"300 K": [690, 492, 297, 118], "600 K": [762, 563, 365, 171], "900 K": [797, 598, 400, 203]}, "third": {"300 K": [687, 489, 295, 120], "600 K": [762, 564, 366, 170], "900 K": [799, 601, 402, 205]}}, "conductivity_over_relaxation_time_1e18_per_ohm_m_s": {"300 K": [0.0084, 0.084, 0.82, 7.1], "600 K": [0.0062, 0.062, 0.62, 5.6], "900 K": [0.0047, 0.047, 0.47, 4.3]}, "conductivity_over_relaxation_time_by_axis_1e18_per_ohm_m_s": {"best conducting": {"300 K": [0.014, 0.14, 1.4, 13], "600 K": [0.011, 0.11, 1.1, 9.9], "900 K": [0.0083, 0.083, 0.82, 7.5]}, "second": {"300 K": [0.0062, 0.062, 0.61, 5.0], "600 K": [0.0044, 0.044, 0.44, 3.9], "900 K": [0.0034, 0.034, 0.34, 3.1]}, "third": {"300 K": [0.0046, 0.046, 0.45, 3.6], "600 K": [0.0033, 0.033, 0.32, 2.9], "900 K": [0.0025, 0.025, 0.25, 2.3]}}, "fermi_level_below_the_valence_band_top_eV": {"300 K": [-0.14, -0.08, -0.02, 0.06], "600 K": [-0.35, -0.23, -0.11, 0.03], "900 K": [-0.58, -0.4, -0.22, -0.02]}, "conductivity_mass_in_electron_masses": {"300 K": [3.4, 3.4, 3.4, 4.0], "600 K": [4.5, 4.5, 4.6, 5.1], "900 K": [5.9, 5.9, 6.0, 6.6]}, "seebeck_mass_in_electron_masses": {"300 K": [4.9, 4.9, 4.9, 4.6], "600 K": [4.0, 4.0, 4.0, 3.7], "900 K": [3.4, 3.4, 3.4, 3.2]}, "highest_power_factor_over_relaxation_time_1e10_W_per_m_K2_s": {"300 K": 12, "600 K": 16, "900 K": 17}, "doping_at_that_power_factor_per_cm3": {"300 K": 6e+20, "600 K": 8e+20, "900 K": 1e+21}, "seebeck_coefficient_at_that_power_factor_microvolt_per_K": {"300 K": 166, "600 K": 190, "900 K": 198}, "gap_of_these_bands_eV": 2.85}, "ground_state": {"method": "r²SCAN", "program": "dft", "energy_above_hull_meV_per_atom": 102, "magnetic_order": "none"}, "notes_on_the_results": {"notes": ["The bands have a gap of 2.85 eV, against a gap of 2.86 eV without spin–orbit coupling.", "Within 0.3 eV of their top, the valence bands have maxima at a point near k = (0.11, −0.17, 0.28) (2 valleys). Here k is in the reciprocal axes of the conventional cell. Valleys with a barrier of under 15 meV between them count as one.", "The highest power factor is sought among the dopings of 10¹⁷ to 10²¹ per cm³ that give the coefficient the carriers' own sign, and leave the Fermi level within 0.5 eV of the gap. At 900 K it is still rising at one of those limits."]}, "run_times": {"this_property": ["r²SCAN+SOC single point with band energies, 2 runs (12 atoms, 60 k-points): 36 s (bands at 127 k-points) and 44 s (bands at 187 k-points) on 16 vCPUs (Intel Xeon).", "BoltzTraP2, band interpolation and Boltzmann transport (12 atoms, 22 bands, 274 irreducible k-points): 7 s on 4 vCPUs (AMD EPYC).", "BoltzTraP2, band interpolation and search for valleys (12 atoms, 22 bands, 274 irreducible k-points): 3 s on 4 vCPUs (AMD EPYC).", "Together these used 22 vCPU-minutes."]}}